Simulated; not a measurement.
{"formula": "Li2CuF5", "space_group": "C2/c", "property": "Bader charges", "method": {"name": "r²SCAN, with Bader's analysis of the density", "program": "our DFT code", "known_error": "In our tests on over 100 crystals, our DFT code's and VASP's mean charges of an element differed by 0.01 e in the median, and by about 0.3 e at most, in perchlorates, where our DFT code's match a calculation with all the electrons."}, "notes": ["Sites are numbered by element in the order of the structure's list, and are given only where an element's atoms differ by 0.05 e or more.", "A Bader charge is not an oxidation state: in a salt it's usually smaller, and in an alloy it also counts how the atoms share the space.", "Our own script averages the atoms' charges, and gives any maximum of the density on a bond between two like atoms of a non-metal or metalloid to those atoms.", "The remaining notes are on the crystal's structure and ground state.", "r²SCAN can choose the wrong magnetic order, or give one to a crystal that really has none."], "caution": "The crystal's structure or ground state is in some doubt; see the notes after the results.", "values": {"mean_charges_e": {"Li": 0.92, "Cu": 1.76, "F": -0.72}, "charges_of_unlike_sites_e": {"F1": -0.66, "F2": -0.74, "F3": -0.73}, "mean_basin_volumes_Å3": {"Li": 3.0, "Cu": 7.0, "F": 13.5}}, "structure": {"cell": {"a": 9.949, "b": 5.015, "c": 6.945, "beta": 112.01}, "sites": [["Li", "8f", 0.1373, 0.4766, 0.2294], ["Cu", "4a", 0, 0, 0], ["F", "4e", 0, 0.8353, 0.25], ["F", "8f", 0.0811, 0.3225, 0.4557], ["F", "8f", 0.183, 0.1442, 0.1431]], "relaxed_in": "r²SCAN", "starting_structure": "a calculated one from the Materials Project"}, "ground_state": {"method": "r²SCAN", "program": "our DFT code", "energy_above_hull_meV_per_atom": 5, "magnetic_order": "antiferromagnetic"}, "notes_on_the_results": {"notes": ["The remaining notes are on the crystal's structure and ground state.", "The crystal's relaxation began in space group P-1 with 16 atoms in the primitive cell, and ended within 0.03 Å of the higher symmetry of space group C2/c.", "Without a U, the gap in r²SCAN of a compound with moments on an open d shell can be several times too narrow."]}, "run_times": {"this_property": ["Our DFT code, r²SCAN single point with Bader charges (32 atoms, 144 k-points, spin-polarised): 40 s on 16 vCPUs (AMD EPYC)."]}}